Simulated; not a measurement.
{"formula": "Mg6ZnCrO8", "space_group": "P4/mmm", "property": "altermagnetism and spin splitting", "method": {"name": "r²SCAN+U (U = 1 eV on Cr)", "program": "dft", "known_error": "Its classing of a given order agreed with a second analysis for all 137 antiferromagnets in our tests, so it is as sure as the calculated order and structure."}, "notes": ["These values belong to the calculated collinear order, which may well not be the real one, and another order would have others.", "The remaining notes are on the crystal's structure and ground state.", "r²SCAN+U can choose the wrong magnetic order, or give one to a crystal that really has none."], "caution": "The crystal's structure or ground state is in some doubt; see the notes after the results.", "structure": {"cell": {"a": 4.256, "c": 8.423}, "sites": [["Mg", "1a", 0, 0, 0], ["Mg", "1b", 0, 0, 0.5], ["Mg", "4i", 0, 0.5, 0.2493], ["Zn", "1c", 0.5, 0.5, 0], ["Cr", "1d", 0.5, 0.5, 0.5], ["O", "2e", 0, 0.5, 0.5], ["O", "2f", 0, 0.5, 0], ["O", "2g", 0, 0, 0.2499], ["O", "2h", 0.5, 0.5, 0.2503]], "relaxed_in": "r²SCAN+U (U = 1 eV on Cr)", "starting_structure": "a calculated one from the Materials Project"}, "values": {"is_altermagnet": false, "largest_spin_moment_within_a_sphere_μB": 3.2}, "ground_state": {"method": "r²SCAN+U", "program": "dft", "energy_above_hull_meV_per_atom": 108, "magnetic_order": "antiferromagnetic", "kind_of_order_is_decided_in_this_method": false}, "notes_on_the_results": {"notes": ["In the calculated order, spins are parallel out to 6.02 Å, and opposed in all of the Cr–Cr pairs at 8.42 Å and in none at 8.51 Å. The real crystal's pattern can be another.", "It isn't an altermagnet, since a translation takes one spin's atoms to the other's, which makes the two spins' bands the same at every k-point. None of the orders that were searched is one.", "The remaining notes are on the crystal's structure and ground state.", "The magnetic order is undecided, since the lowest states are too close to rank with confidence.", "The Cr ions lie on a symmetry axis and, by a rough count from the net moment, may have their d level partly filled, and no run started from a Jahn–Teller distortion that alternates from ion to ion. So r²SCAN+U could have missed a gap that needs such a distortion, or an order of the orbitals or charges.", "The ground state's Fermi level lies about 1.4 eV above a gap of about 0.6 eV, with 2 electrons between them for every 32 atoms.", "The crystal comes out as a metal with its U, which suits insulators: a U favours moments, and an order of charges or orbitals that would open a gap can be missed."]}}